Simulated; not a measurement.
{"formula": "Sc", "space_group": "P6_3/mmc", "property": "relaxed structure and ground state", "method": {"name": "r²SCAN+D3", "program": "dft", "in_general": "The crystal is relaxed with density functional theory in a plane-wave PAW code, using r²SCAN+D3, with spin. That is r²SCAN, a meta-GGA functional, with the D3(BJ) correction for dispersion forces. DFT starts from a learned potential's guess (PET-MAD or PET-OMat) where that lies near the starting structure, and from the starting structure too where the guess goes far. A few collinear magnetic orders are tried wherever a moment survives, and the relaxation keeps the starting symmetry unless such an order lowers it. All this is at 0 K, for perfectly ordered crystals, without zero-point energy, spin–orbit coupling or a Hubbard U. D3 adds an attraction between pairs of atoms, whose strength goes by their elements and their numbers of neighbours. It is used with Becke–Johnson damping and without its three-body term. D4 has one, but its pair terms differ too, since they depend on charges and have other fitted numbers. In the binding between layers, chains or molecules, that difference outweighed the triples in about half of 38 crystals that we compared. For some elements the pairs' strength can change abruptly with the number of neighbours, which put steps of up to 75 meV per atom in the energies of their measured crystals as we scaled the cells. Such steps turned up with Cr, Mn, Fe, Co, Ni, Ge, Mo, Tc, Ru, Pd, In, Sn, W, Re, Tl and Pb, though seldom with some of them."}, "structure": {"cell": {"a": 3.265, "c": 5.294}, "sites": [["Sc", "2c", "1/3", "2/3", 0.25]], "relaxed_in": "r²SCAN+D3", "starting_structure": "a measured one from the Crystallography Open Database", "before_relaxation": {"space_group": "P6_3/mmc", "cell": {"a": 3.309, "c": 5.268}, "sites": [["Sc", "2c", "1/3", "2/3", 0.25]]}}, "values": {"volume_Å3_per_atom": 24.43, "density_g_per_cm3": 3.06, "formation_energy_eV_per_atom": 0.0, "band_gap_eV": 0.0, "magnetic_order": "ferromagnetic", "net_spin_moment_μB_per_formula_unit": 0.68, "largest_atomic_spin_moment_μB": 0.45}, "measured": ["Measured at an unlisted temperature: a = 3.309 Å and c = 5.268 Å (Saw et al., Physical Review B, 1983; COD 9011704). The relaxed volume is 2.2% smaller."], "notes_on_the_results": {"notes": ["Relaxed Sc: space group P6_3/mmc, 2 atoms in the primitive cell, 24.43 Å³ per atom, 3.06 g/cm³", "Neighbours: Sc has 12 Sc (6 at 3.25 and 6 at 3.26 Å) [anticuboctahedron].", "Formation energy: 0.000 eV per atom, from hcp Sc (space group P6_3/mmc, ferromagnetic in r²SCAN+D3, unlike the real metal; the moments lower it by about 40 meV per atom).", "Magnetism: ferromagnetic, with a net moment of 0.68 μB per formula unit (μ₀M = 0.325 T). The moments within atomic spheres, whose radii are about 0.4 of each atom's shortest bond and so grow with it, are Sc 0.45 μB.", "This is the lowest state found from eight collinear starts. On the structure relaxed from parallel spins, rougher runs with fewer k-points give the states these energies in meV per Sc, by the share of Sc–Sc pairs that are opposed: parallel, 0; half at 3.25 Å, +13.1; all at 3.25 Å (0.2 μB on Sc), +32; no moments, +45. With each relaxed and with the full k-points, the best other state lies 13.3 meV per Sc higher.", "Band gap (r²SCAN+D3): none, so it is a metal. The density of states at the Fermi level, averaged over about 0.1 eV, is 0.82 per eV per atom. Its spin polarisation is 16%, in favour of the minority spin."]}, "run_times": {"this_calculation": ["r²SCAN+D3 single point, 10 runs: from 2 s (2 atoms, 1,352 k-points, light settings) to 30 s (4 atoms, 784 k-points, spin-polarised, light settings) on 4 vCPUs, summing to 2.1 min.", "r²SCAN+D3 single point (8 atoms, 384 k-points, spin-polarised, light settings): 34 s on 16 vCPUs (AMD EPYC).", "r²SCAN+D3 relaxation (2 atoms, 2,250 k-points, spin-polarised, 5 steps): 25 s on 4 vCPUs (AMD EPYC).", "r²SCAN+D3 relaxation, 4 runs (spin-polarised, 4 steps): from 11 s (2 atoms, 5,600 k-points) to 34 s (4 atoms, 576 k-points) on 16 vCPUs, summing to 79 s.", "r²SCAN+D3 single point with band energies (2 atoms, 5,600 k-points, bands at 326 k-points, spin-polarised): 15 s on 4 vCPUs (AMD EPYC).", "s-dftd3, D3 dispersion energies at several volumes (2 atoms): 1 s on 4 vCPUs (AMD EPYC).", "Together these used 41 vCPU-minutes."]}}